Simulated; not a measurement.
{"formula": "AuSnTe", "space_group": "Pca2_1", "property": "relaxed structure and formation energy", "method": {"name": "r²SCAN+rVV10", "program": "dft"}, "notes": ["A learned potential took the relaxation's first steps, and DFT finished it. No distortion of lower symmetry was looked for, except any that an order of spins or orbitals brings, so the crystal may be unstable against one.", "The values with spin–orbit coupling rest on a further run, with no atom moved. All the others leave it out.", "The hull is built from a list of measured and predicted phases of these elements, in the same method. Most of those were relaxed by a learned potential and then loosely by DFT, which in a few left the potential's cell as it was.", "In our tests the cohesive energies of 22 transition metals missed by 0.4 eV per atom on average, and a compound carries its elements' errors in proportion.", "The states at the Fermi level are averaged over about 0.1 eV.", "The formation energy is relative to fcc Au, grey Sn and trigonal Te."], "values": {"formation_energy_eV_per_atom": -0.177, "energy_above_hull_meV_per_atom": 19, "cohesive_energy_eV_per_atom": 3.44, "band_gap_eV": 0.0, "states_at_fermi_level_per_eV_per_atom": 0.46, "unenhanced_sommerfeld_coefficient_mJ_per_K2_per_mol_of_atoms": 1.09, "density_g_per_cm3": 9.51, "volume_Å3_per_atom": 25.81, "magnetic_order": "none", "formation_energy_with_spin_orbit_eV_per_atom": -0.18, "band_gap_with_spin_orbit_eV": 0.0, "states_at_fermi_level_with_spin_orbit_per_eV_per_atom": 0.46, "dimensions_of_bonding": 3, "is_polar": true, "nearest_neighbours_Å": {"Au–Sn": 2.75, "Au–Te": 2.84}, "neighbours": {"Au": "3 Sn (1 at 2.75 and 2 at 2.76 Å) and 3 Te (1 at 2.84, 1 at 2.86 and 1 at 2.87 Å)", "Sn": "3 Au (1 at 2.75 and 2 at 2.76 Å) and 1 Te at 2.91 Å [2 more Te at 3.77 to 3.81 Å]", "Te": "3 Au (1 at 2.84, 1 at 2.86 and 1 at 2.87 Å) and 1 Sn at 2.91 Å"}, "shortest_distances_of_other_pairs_Å": {"Sn–Sn": 3.77}, "lowest_mixture_of_other_formulas": [{"formula": "SnTe", "space_group": "Fm-3m", "share_of_atoms": 0.667, "formation_energy_eV_per_atom": -0.283, "structure_is_from": "the Materials Project"}, {"formula": "Au", "share_of_atoms": 0.333}], "energy_above_that_mixture_meV_per_atom": 12}, "structure": {"cell": {"a": 6.75, "b": 6.772, "c": 6.774}, "sites": [["Au", "4a", 0.0081, 0.2401, 0], ["Sn", "4a", 0.1202, 0.1235, 0.3745], ["Te", "4a", 0.128, 0.6273, 0.1231]], "relaxed_in": "r²SCAN+rVV10", "before_relaxation": {"source": "a calculated one from the Alexandria database", "space_group": "Pca2_1", "cell": {"a": 6.822, "b": 6.834, "c": 6.913}, "sites": [["Au", "4a", 0.0066, 0.2426, 0], ["Sn", "4a", 0.1206, 0.124, 0.3731], ["Te", "4a", 0.1274, 0.6286, 0.1236]]}}, "notes_on_the_results": {"notes": ["Through its 3 Te, Au shares corners with 6 Au (Au–Te–Au 117°). That count leaves out Sn.", "The crystal lies 19 meV per atom above another structure of this formula, one built by analogy with a form of PtSnTe, in space group P2_13. That structure has a formation energy of −0.196 eV per atom and 25.9 Å³ per atom, and is listed with 12 atoms in its primitive cell. On its own mesh of k-points, that structure's gap is zero in r²SCAN+rVV10.", "The relaxed crystal is itself among the listed phases, one from Alexandria.", "No lower state came from starting with parallel spins."], "on_the_method": {"known_error": "On compounds with a large volume per atom in our tests, it missed measured formation enthalpies by 0.06 eV per atom and volumes by 1.7% on average. Its competing phases and elements may have used any of our builds. Put on one zero, their energies agreed within 0.13 meV per atom in nine of ten, but about one magnetic run in fifty ended in another state."}}, "run_times": {"relaxation_and_ground_state": ["The learned potential PET-MAD, first guess at the structure, which DFT may not use (12 atoms): 13 s on 4 vCPUs (Intel Xeon).", "r²SCAN+rVV10 single point, 2 runs (12 atoms): 22 s (108 k-points, light settings) and 49 s (36 k-points, spin-polarised) on 4 vCPUs (Intel Xeon).", "r²SCAN+rVV10 single point, 3 runs (12 atoms): from 13 s (288 k-points) to 15 s (108 k-points, spin-polarised, light settings) on 16 vCPUs, summing to 43 s.", "r²SCAN+rVV10 relaxation, 2 runs (12 atoms, 7 steps): 23 s (128 k-points) and 32 s (288 k-points) on 16 vCPUs (AMD EPYC).", "r²SCAN+rVV10 single point with band energies (12 atoms, 128 k-points, bands at 158 k-points): 29 s on 16 vCPUs (AMD EPYC).", "r²SCAN+rVV10 single point with density of states (12 atoms, 54 k-points, 432-point k-mesh for the density of states): 38 s on 16 vCPUs (Intel Xeon).", "r²SCAN+rVV10+SOC single point with density of states (12 atoms, 54 k-points, 432-point k-mesh for the density of states): 44 s on 16 vCPUs (AMD EPYC).", "Together these used 61 vCPU-minutes."]}}